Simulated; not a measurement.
{"formula": "ScCrO3", "space_group": "Pnma", "property": "band gap", "method": {"name": "HSE06, without phonons or spin–orbit coupling", "program": "dft", "known_error": "In our tests on 44 magnetic insulators of 3d metals, HSE06 missed the measured gap, mostly an edge of absorption, by 0.7 eV on average, and was usually too wide."}, "notes": ["Excitations within a partly filled d shell can absorb light far below this gap.", "Coordinates of k are in the reciprocal axes of the conventional cell.", "The remaining notes are on the crystal's structure and ground state.", "r²SCAN+U can choose the wrong magnetic order, or give one to a crystal that really has none."], "values": {"band_gap_eV": 4.35, "gap_type": "direct", "valence_top_at": "zone-boundary point k = (0.5, 0, 0.5)", "conduction_bottom_at": "zone-boundary point k = (0.5, 0, 0.5)", "least_direct_gap_eV": 4.35, "sizes_of_the_largest_moments_within_atomic_spheres_μB": {"Cr": 2.39}}, "measured": ["Measured: ordered moment 2.7 μB (for Cr, at 1.5 K, by neutron diffraction, on a powder)."], "structure": {"cell": {"a": 5.359, "b": 7.403, "c": 5.025}, "sites": [["Sc", "4c", 0.0717, 0.25, 0.4749], ["Cr", "4a", 0, 0, 0], ["O", "4c", 0.4395, 0.25, 0.6387], ["O", "8d", 0.191, 0.57, 0.6846]], "relaxed_in": "r²SCAN+U (U = 1 eV on Cr)", "starting_structure": "a calculated one from the Materials Project"}, "ground_state": {"method": "r²SCAN+U", "program": "dft", "energy_above_hull_meV_per_atom": 23, "band_gap_eV": 2.9, "magnetic_order": "antiferromagnetic"}, "run_times": {"this_property": ["HSE06 single point with band energies (20 atoms, 32 k-points, bands at 1 k-point, spin-polarised): 2.1 min on 16 vCPUs (AMD EPYC)."]}}